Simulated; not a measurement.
{"step": "MoOF4* → MoF4* + O*", "covered_by": "F*, 12 in the cell, or 10.7 a nm²", "face": "Mo(110)", "about": "Part of a network of reactions for the thermal atomic layer deposition of Mo on itself. The slab was cut from the crystal at rev-vdW-DF2's lattice (a = 3.149 Å), and is 6.7 Å thick, with its lowest 50% of atoms held. In rev-vdW-DF2's tests of this slab with Cl, CO and an adatom, a finer k-mesh than the energies' moved an energy of adsorption by up to 0.03 eV (1.5%), a wider cell (where the site was the same) by 0.02 eV (0.8%), and more held layers by 0.02 eV (0.9%), where the percentages are of those energies' mean size. ", "method": "Plane-wave PAW DFT in our DFT code. rev-vdW-DF2 made the structures and vibrations, from starts that learned potentials proposed, and r²SCAN+rVV10, optB88-vdW and RPBE are single points on those structures. optB88-vdW is close kin to rev-vdW-DF2, so their agreement shows little. RPBE has no dispersion, so it binds large fragments too weakly, to the slab and to each other. A star marks what is adsorbed. Energies are electronic, with no zero-point energy unless they say so. PET-MAD ran with D3 dispersion. The slab is Mo64, with its lowest 32 atoms held, in a cell of 1.12 nm² by 22.5 Å, with a dipole correction. Its k-mesh is 2×2 shifted for structures and 3×3 for energies, which are extrapolated from a Gaussian smearing of 0.2 eV. Each energy had a search for lower electronic states. rev-vdW-DF2's also tested for a magnet, and the other methods have spin only where it found one. In a bond or a structure the slab's atoms are marked (s) and the layer's (l), and z is from the slab's highest atom under the layer alone. Atoms count as bonded within 1.22 times the sum of their covalent radii plus 0.1 Å, and hollows of different stacking aren't told apart. Wavenumbers are with the slab held still, so by the reduced mass the stretch of a bond to one of its atoms is too low, by up to about half where that atom is much the lighter. The layer is held still too, so the stretch of a heavy atom's bond to one of its light atoms can be several times too low. The layer's copies are spectators, and whatever the equation names is added to them. Every structure has that same count, which stay whole on the slab but are arranged anew, and its energy is taken against the layer alone, as its own search arranged it, which needn't be the lowest way. What is added can squeeze the spectators into the rest of a small cell, which can cost more than on a wide face at this coverage. Only a metal atom that is added, bare or in a complex, may bond to spectators, and not if one of its ligands is their like. Any other bond to one counts as another species, and so as another step. Whether such a layer would form, or last at a process's temperature, isn't tested here. Each reactant and product is at its lowest found, in a cell of its own with the whole layer. But MoOF4* was sought by landing the free molecule, so a lower form may lie behind a barrier. A path may pass through such a form, and the values still count from the given one.", "the_layer_alone_in_rev-vdW-DF2": {"copies_by_their_bonds": {"F to 3 Mo": 8, "F to 2 Mo": 4}}, "search": "The learned potential PET-MAD began 18 scans and 40 guesses with the bonds half made, tried tops in 80 further arrangements of the spectators, and refined the lowest. DFT tried 3 of its lowest paths, and a lower one may exist. Moves between sites, of the spectators too, are taken to be faster than the step.", "known_errors": ["Against 15 barriers of small molecules on Ru, Rh, Ir and NiAl, derived from measurements (three are those of functionals that match molecular beams, one of them RPBE), the mean absolute error was 0.41 eV (46% of the mean size) in rev-vdW-DF2, 0.50 (55%) in r²SCAN+rVV10, 0.35 (39%) in optB88-vdW and 0.16 (18%) in RPBE. On average rev-vdW-DF2 put the 7 from the gas 0.56 eV (77%) too low, the 5 splittings on the surface 0.29 eV (31%) too low and the 3 recombinations 0.28 eV (22%) too high. In rev-vdW-DF2, 29 differences between them of over 0.2 eV (0.87 on average) were 58% off, and 86% had the right sign. So rev-vdW-DF2 missed our pass mark (0.2 eV and 25%, with differences under 50% off and 85% right in sign). RPBE met it. Trends between faces are barely tested. No measured case had a halogen, a precursor or a large ligand, or was on Mo or a silicide.", "In all 26 whole reactions that were checked against tabulated enthalpies (of metal halides, carbonyls and RuO₄), all four methods put the way from the gaseous precursor to the film too far uphill, by a mean 1.6 to 1.9 eV a molecule (47% to 57% of the mean size). Their spread doesn't show this error, and how it's shared among the steps is unknown.", "That check is of clean faces. Among spectators only two values were checked, water's binding among O on Ru and CO's barrier to burning among O on Rh (with 0.44 of a layer, against the measured 0.5), and the mean absolute error was 0.18 eV (20% of the mean size) in rev-vdW-DF2, 0.33 (37%) in r²SCAN+rVV10, 0.18 (21%) in optB88-vdW and 0.27 (30%) in RPBE. These are too few for a pass.", "A lower arrangement may exist. A fragment that is no step's reactant has seldom had such a start.", "Of 161 random states and tops on covered faces, a search twice as long from another seed found one lower by over 0.1 eV for 29 (18%), by 1.12 eV at most, and only a higher one for 25. It found one for 1 of the 2 that had none.", "In 14 random cases with no spin in the narrower cells, VASP's r²SCAN+rVV10 gave the saddles' heights over their two ends within 0.008 eV of this program's on average (1.0% of their mean size), and 0.04 eV at worst."], "outcome": "On the lowest proposed path DFT found no saddle, and its start relaxed straight to the products. The top is no stationary point: DFT relaxed it with its reacting coordinates held where PET-MAD's path was highest, and with springs on any other bond within the adsorbate that was about to part.", "top_above_the_reactants_eV": {"covered": {"rev-vdW-DF2": 0.4, "r²SCAN+rVV10": 0.27, "optB88-vdW": 0.43, "RPBE": 0.52, "range": "0.25 eV, 62% of their mean size (0.16 eV without RPBE)"}, "clean": {"rev-vdW-DF2": 0.13, "r²SCAN+rVV10": 0.12, "optB88-vdW": 0.12, "RPBE": 0.1}}, "top_above_the_free_molecule_eV": {"covered": {"rev-vdW-DF2": -1.98, "r²SCAN+rVV10": -2.72, "optB88-vdW": -1.98, "RPBE": -0.02, "range": "2.70 eV, 161% of their mean size (0.74 eV without RPBE)", "signs": "too near zero to tell"}, "clean": {"rev-vdW-DF2": -3.48, "r²SCAN+rVV10": -4.07, "optB88-vdW": -3.59, "RPBE": -1.91}}, "entrance": "PET-MAD pressed the molecule through the layer onto the slab and lifted it off in several ways, and DFT relaxed only the highest point of the lowest one or two, with the height of its centre held and springs that keep its bonds from stretching far, which can raise it. A point whose layer then moved by over 0.8 Å is passed over, so the easiest way in may be lower. It lay 3.3 Å from the slab, and at -0.08 eV against the free molecule in rev-vdW-DF2. So no clear barrier over the gas was seen, but the potential may hide one further in. The layer moved by up to 0.3 Å in that relaxation, so a point further in may lie higher.", "rates": {"about": "By transition-state theory, at kT/h over the highest in free energy of the top and the two sides, with no tunnelling, diffusion or count of equivalent paths. Where two fragments meet, a constant is per site, and is to be multiplied by both coverages. The adsorbate's atoms vibrate harmonically on a rigid slab, with imaginary modes and those under 50 cm⁻¹ raised to that, which understates the entropy of what is loosely bound. They leave out the layer's own vibrations and the entropy of its arrangements. The products apart have no energy here, so no rise to them is counted.", "°C": [200, 300, 400], "forward": {"rev-vdW-DF2_zero_point_change_to_the_top_eV": -0.01, "rev-vdW-DF2_prefactor_over_the_top_at_300_°C_per_s": "5.1e+12", "log10_rate_constant_per_s": {"rev-vdW-DF2": [8.5, 9.3, 9.8], "r²SCAN+rVV10": [9.9, 10.4, 10.8], "optB88-vdW": [8.3, 9.1, 9.6], "RPBE": [7.2, 8.2, 8.9], "range": [2.7, 2.2, 1.9], "range_without_RPBE": [1.6, 1.3, 1.2]}}, "from_the_gas": {"about": "Of an ideal gas that is trapped at every collision, and then either leaves or takes this step, on 15 sites a nm². It assumes a free way to where the path begins, which may be a ready hole in the layer, so the real chance may be orders of magnitude lower.", "collisions_per_site_and_s_at_10_Pa": [5900.0, 5400.0, 4900.0], "log10_chance_per_collision_if_the_way_in_is_free": {"rev-vdW-DF2": [0.0, 0.0, 0.0], "r²SCAN+rVV10": [0.0, 0.0, 0.0], "optB88-vdW": [0.0, 0.0, 0.0], "RPBE": [-5.8, -5.7, -5.6], "range": [5.8, 5.7, 5.6], "range_without_RPBE": [0.0, 0.0, 0.0]}}}, "in_rev-vdW-DF2": {"apart": {"MoOF4*": "Mo to 4 Mo; F to 1 Mo (×2); O to 3 Mo", "O*": "O to 3 Mo"}, "along_the_path": {"top": {"eV_against_the_top_on_the_structures_mesh": 0.0, "parting_Mo1–O6_Å": 2.89, "bonded": "Mo to 3 Mo; F to 1 Mo; F to 2 Mo; O to 3 Mo"}, "after": {"eV_against_the_top_on_the_structures_mesh": -0.01, "parting_Mo1–O6_Å": 2.94, "bonded": "Mo to 3 Mo; F to 1 Mo (×2); O to 3 Mo"}}, "at_the_top": {"bonds_to_the_slab_Å": {"Mo1–Mo(s)": [2.48, 2.98, 3.0], "F3–Mo(s)": [2.22], "F4–Mo(s)": [2.18, 2.51], "O6–Mo(s)": [1.98, 2.02, 2.07]}, "own_bonds_Å": {"Mo1–F2": 1.85, "Mo1–F3": 1.96, "Mo1–F4": 2.05, "Mo1–F5": 1.86}, "bader_charge_e": -1.7, "bader_charges_e": {"Mo1": 1.76, "F2": -0.56, "F3": -0.64, "F4": -0.68, "F5": -0.58, "O6": -1.0}, "work_function_eV": {"the_layer_alone": 5.59, "with_it": 5.99}, "wavenumbers_cm-1": "51 75 88 130 148 165 177 219 245 268 320 385 449 456 539 572 643 662", "to_the_nearest_spectators_Å": ["F3–F(l) 2.41", "F4–F(l) 2.43", "O6–F(l) 2.54"], "structure_Å": "Mo1 0.00 0.00 2.15; F2 0.30 -1.59 3.06; F3 -1.90 -0.46 2.08; F4 -0.90 1.81 1.81; F5 1.36 1.02 2.91; O6 2.21 -1.52 1.09; Mo(s) -1.84 -0.61 -0.14; Mo(s) 0.05 1.88 -0.15; Mo(s) 0.87 -0.65 -0.08; Mo(s) -2.74 1.79 0.09; Mo(s) 1.83 -3.23 -0.01; Mo(s) 3.58 -0.61 -0.09; F(l) -3.82 -1.80 1.51; F(l) -2.29 3.75 1.35; F(l) 4.75 -1.64 1.30"}}, "doubts": ["Some of these results are doubtful; see the notes after them."], "notes_on_the_results": {"doubts": ["In rev-vdW-DF2 1 of 6 starts of MoOF4* didn't stay as they were. The lowest of those became MoF4* + O*, 0.41 eV above the given state, which may be short-lived.", "On PET-MAD 55 of 112 starts of MoOF4* on the clean face broke up, so it may split as it lands. Its state is only the lowest that stayed whole."]}, "run_times": ["a search for a fragment's layers with the learned potential PET-MAD (90 atoms): 5,253 s on 16 vCPUs (AMD EPYC).", "anneals by molecular dynamics, and relaxations with a learned potential, and not DFT (76 atoms): 202 s on one shared H100.", "relaxations with a learned potential, and not DFT (76 atoms): 2 s on one shared H100.", "rev-vdW-DF2 relaxation of a slab in our DFT code, 5 runs (76 atoms): 44 to 206 s each on 16 vCPUs (AMD EPYC, Intel Xeon).", "rev-vdW-DF2 single point on a slab in our DFT code, with a search for lower electronic states, 3 runs (76 to 82 atoms): 23 to 1,276 s each on 16 vCPUs (AMD EPYC, Intel Xeon).", "a search for a fragment's poses with the learned potential PET-MAD (70 atoms): 1,180 s on 16 vCPUs (AMD EPYC).", "a search for a step's saddles with the learned potential PET-MAD, 2 runs (70 to 82 atoms): 781 to 1,572 s each on 16 vCPUs (AMD EPYC).", "a search for a fragment's poses among spectators with the learned potential PET-MAD (82 atoms): 408 s on 16 vCPUs (AMD EPYC).", "rev-vdW-DF2 search for a saddle and its ends in our DFT code, with the learned potential PET-MAD choosing the steps (82 atoms): 1,396 s on 16 vCPUs (Intel Xeon).", "r²SCAN+rVV10 single point on a slab in our DFT code, with a search for lower electronic states, 2 runs (76 to 82 atoms): 183 to 204 s each on 16 vCPUs (AMD EPYC, Intel Xeon).", "optB88-vdW single point on a slab in our DFT code, with a search for lower electronic states, 2 runs (76 to 82 atoms): 45 to 83 s each on 16 vCPUs (AMD EPYC, Intel Xeon).", "RPBE single point on a slab in our DFT code, with a search for lower electronic states, 2 runs (76 to 82 atoms): 31 to 97 s each on 16 vCPUs (AMD EPYC, Intel Xeon).", "rev-vdW-DF2 force constants of an adsorbate by finite differences in our DFT code (82 atoms): 509 s on 16 vCPUs (AMD EPYC)."]}